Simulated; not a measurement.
{"formula": "Cs2CuVS4", "space_group": "Fddd", "property": "spin–orbit splittings at the band edges", "method": {"name": "r²SCAN with spin–orbit coupling", "program": "dft", "known_error": "In our tests on 11 semiconductors with no atom heavier than tellurium, r²SCAN's split-off energies were typically 5% under the measured ones (in Carrier and Wei, arXiv:cond-mat/0403409), while its gaps are usually too narrow, and its spin splittings have had only one test against measurement (Sakano et al., arXiv:1205.3005)."}, "notes": ["The bands, and so the gap, were made self-consistent with spin–orbit coupling, with no atom moved.", "The crystal has an inversion, which with time reversal keeps every level twofold, so no band's spins are split.", "Coordinates of k are in the reciprocal axes of the conventional cell.", "The remaining notes are on the crystal's structure and ground state.", "r²SCAN+rVV10 puts Cu's and Ag's filled d levels too high, so such a compound's gap is typically 0.6 to 1.1 eV too narrow, and can close."], "structure": {"origin_choice": 2, "cell": {"a": 5.432, "b": 13.901, "c": 24.212}, "sites": [["Cs", "16g", 0.125, 0.125, 0.4472], ["Cu", "8a", 0.125, 0.125, 0.125], ["V", "8b", 0.125, 0.125, 0.625], ["S", "32h", 0.1074, 0.2851, 0.9262]], "relaxed_in": "r²SCAN+rVV10", "starting_structure": "a calculated one, made by putting other elements into a structure from the Materials Project or the Crystallography Open Database and relaxing it with the learned potential PET-OMat"}, "values": {"r²SCAN_gap_without_the_coupling_eV": 1.44, "r²SCAN_gap_with_the_coupling_eV": 1.44, "valence_top_at": "near k = (0.56, 0.02, 0.02)", "conduction_bottom_at": "Γ", "valence_spin_splitting_meV": 0, "valence_spin_splitting_coefficient_α_eV_Å": 0, "conduction_spin_splitting_meV": 0, "conduction_spin_splitting_coefficient_α_eV_Å": 0}, "ground_state": {"method": "r²SCAN+rVV10", "program": "dft", "energy_above_hull_meV_per_atom": 0, "magnetic_order": "none"}, "notes_on_the_results": {"notes": ["Without the coupling, neither edge is a threefold level that lies clear of the other bands, so no split-off energy is given."]}, "run_times": {"this_property": ["r²SCAN single point, 2 runs (16 atoms): 17 s (20 k-points) and 32 s (80 k-points) on 4 vCPUs (Intel Xeon).", "r²SCAN single point with band energies (16 atoms, 20 k-points, bands at 64 k-points): 18 s on 16 vCPUs (Intel Xeon).", "r²SCAN single point with band energies, 2 runs (16 atoms, 20 k-points): 29 s (bands at 20 k-points) and 30 s (bands at 21 k-points) on 4 vCPUs (Intel Xeon).", "r²SCAN+SOC single point with band energies (16 atoms, 20 k-points, with a search for the band edges over many further k-points): 42 s on 16 vCPUs (Intel Xeon).", "Together these used 23 vCPU-minutes."]}}